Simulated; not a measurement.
{"formula": "NaSr3BiO6", "space_group": "R-3c", "property": "Seebeck coefficient against doping and temperature", "of": {"carriers": "electrons"}, "method": {"name": "Boltzmann equation at a constant relaxation time, on HSE06's bands with spin–orbit coupling, as our own script fitted them to its levels and r²SCAN's", "program": "The DFT code and BoltzTraP2 26.3.1", "known_error": "In our only tests with gaps over 1 eV in r²SCAN, on three oxides and TiCoSb, whose gaps reach 2.2 eV, it fell short of all 14 measured coefficients, typically by a third."}, "notes": ["BoltzTraP2 interpolated the bands from 74 k-points that symmetry leaves distinct, and misses further points near the edges by about 5 meV.", "Each mass is that of one parabolic band with as many electrons and the same conductivity or Seebeck coefficient.", "The values without an axis are for grains of all orientations side by side.", "While one sign of carrier conducts, the coefficient depends on how the relaxation time changes with energy, and not on its length. The second set of values has scattering in proportion to the density of states, which in doped crystals missed measurements by more, nearly always falling short, and sometimes had the wrong sign.", "The highest power factor is sought among the dopings of 10¹⁷ to 10²¹ per cm³ that give the coefficient the carriers' own sign, and leave the Fermi level within 0.5 eV of the gap.", "Doping only moves the Fermi level in the static crystal's bands, which is crude at 10²¹ per cm³. Phonon drag and polarons are left out, and whether the crystal can be so doped or so heated isn't calculated.", "The remaining notes are on the crystal's structure and ground state.", "The gap in r²SCAN is typically 20 to 30% too narrow, by our tests."], "caution": "Some of these results are doubtful; see the notes after them.", "structure": {"cell": {"a": 9.955, "c": 11.739}, "sites": [["Na", "6a", 0, 0, 0.25], ["Sr", "18e", 0.3501, 0, 0.25], ["Bi", "6b", 0, 0, 0], ["O", "36f", 0.0297, 0.1868, 0.397]], "relaxed_in": "r²SCAN", "starting_structure": "a calculated one from the Materials Project"}, "values": {"net_doping_per_cm3": [1e+18, 1e+19, 1e+20, 1e+21], "seebeck_coefficient_microvolt_per_K": {"300 K": [-396, -206, -66, null], "600 K": [-488, -292, -121, null], "900 K": [-543, -346, -164, null]}, "seebeck_coefficient_with_scattering_by_density_of_states_microvolt_per_K": {"300 K": [-344, -160, -37, null], "600 K": [-433, -240, -76, null], "900 K": [-485, -289, -110, null]}, "seebeck_coefficient_by_axis_microvolt_per_K": {"a": {"300 K": [-396, -206, -66, null], "600 K": [-488, -293, -122, null], "900 K": [-543, -347, -165, null]}, "c": {"300 K": [-396, -206, -66, null], "600 K": [-487, -292, -121, null], "900 K": [-542, -345, -163, null]}}, "conductivity_over_relaxation_time_1e18_per_ohm_m_s": {"300 K": [0.058, 0.57, 5.2, null], "600 K": [0.054, 0.54, 5.0, null], "900 K": [0.05, 0.5, 4.7, null]}, "conductivity_over_relaxation_time_by_axis_1e18_per_ohm_m_s": {"a": {"300 K": [0.059, 0.58, 5.3, null], "600 K": [0.055, 0.55, 5.1, null], "900 K": [0.051, 0.51, 4.8, null]}, "c": {"300 K": [0.055, 0.54, 4.9, null], "600 K": [0.051, 0.51, 4.7, null], "900 K": [0.048, 0.47, 4.4, null]}}, "fermi_level_above_the_conduction_band_bottom_eV": {"300 K": [-0.05, 0.02, 0.15, null], "600 K": [-0.16, -0.04, 0.14, null], "900 K": [-0.3, -0.12, 0.11, null]}, "conductivity_mass_in_electron_masses": {"300 K": [0.49, 0.49, 0.54, null], "600 K": [0.52, 0.53, 0.57, null], "900 K": [0.56, 0.56, 0.6, null]}, "seebeck_mass_in_electron_masses": {"300 K": [0.47, 0.47, 0.48, null], "600 K": [0.48, 0.48, 0.49, null], "900 K": [0.49, 0.49, 0.5, null]}, "highest_power_factor_over_relaxation_time_1e10_W_per_m_K2_s": {"300 K": 2.7, "600 K": 7.4, "900 K": 13}, "doping_at_that_power_factor_per_cm3": {"300 K": 3e+19, "600 K": 7e+19, "900 K": 1e+20}, "seebeck_coefficient_at_that_power_factor_microvolt_per_K": {"300 K": -137, "600 K": -141, "900 K": -143}, "gap_of_these_bands_eV": 3.56}, "ground_state": {"method": "r²SCAN", "program": "dft", "energy_above_hull_meV_per_atom": 0, "magnetic_order": "none"}, "notes_on_the_results": {"notes": ["The bands are r²SCAN's, corrected by a fit to HSE06's own levels at 48 k-points. Near the edges the fit misses a point that is left out of it by about 13 meV, on average.", "The bands have a gap of 3.56 eV, against a gap of 2.55 eV in r²SCAN with spin–orbit coupling.", "Within 0.3 eV of their bottom, the conduction bands have minima at Γ (one valley). Near the valence band's top the fit misses one of HSE06's own levels by 60 meV.", "A null Seebeck coefficient at one doping is where the Fermi level would lie over 0.5 eV beyond the gap, which wasn't calculated."]}, "run_times": {"this_property": ["r²SCAN+SOC single point with band energies, 5 runs (22 atoms, 32 k-points): from 16 s (bands at 6 k-points) to 1.8 min (bands at 89 k-points) on 16 vCPUs (Intel Xeon), summing to 3.5 min.", "Gaussian-process model of a hybrid's correction to the bands, 4 runs: 1 to 3 s each on 4 vCPUs (AMD EPYC), summing to 8 s.", "HSE06+SOC single point with band energies, 7 runs (22 atoms, 3×3×3 k-mesh, bands at 6 k-points, light settings): 2.8 to 4.4 min each on 32 vCPUs (Intel Xeon), summing to 25 min.", "BoltzTraP2, band interpolation and Boltzmann transport (22 atoms, 24 bands, 74 irreducible k-points): 8 s on 4 vCPUs (AMD EPYC).", "BoltzTraP2, band interpolation and search for valleys (22 atoms, 24 bands, 74 irreducible k-points): 3 s on 4 vCPUs (AMD EPYC).", "Together these used 14 vCPU-hours."]}}